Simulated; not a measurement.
{"material": "BiAl₀.₂₅Sc₀.₇₅O₃/K₀.₅Na₀.₅NbO₃ on PrScO₃(001)", "family": "junctions of perovskite oxides", "design": {"substrate": "PrScO3", "face": "001", "first": "BiAl0.25Sc0.75O3", "second": "K0.5Na0.5NbO3"}, "junction": "BiAl₀.₂₅Sc₀.₇₅O₃/K₀.₅Na₀.₅NbO₃ on PrScO₃(001)", "structure": "perovskite", "substrate": "PrScO₃", "face": "(001)", "method": {"program": "dft", "version": "0.2.0 for most permittivities and relaxations of superlattices", "settings": "PAW at 520 eV. Each layer is relaxed in r²SCAN as a strained bulk crystal. Its band edges are those of a dielectric-dependent hybrid, which is PBE0 with its share of exact exchange set once to the inverse of the layer's electronic permittivity in r²SCAN. r²SCAN adds the shifts from a finer k-mesh and from spin–orbit coupling. The potentials at the atoms of an r²SCAN superlattice line up the two layers, whose middles are held while the interfaces relax, and the barriers are the mean of its two interfaces'."}, "check_against_measurements": {"summary": "The barrier for holes was compared with five measured junctions (Schafranek et al., 2011; Treske et al., 2015; Baniecki et al., 2017; Kim et al., 2019; Hoffmann et al., 2026), which are too few for a verdict. Two of the five are photoemission values that their authors think 0.3 and 0.4 eV too small, and two more junctions were left out since laboratories disagree. Its mean error was 0.58 eV in a value, more than the measured values' mean size of 0.34 eV, and 0.43 eV in a change between two junctions, which beats predicting no change (0.73 eV) only through one of the five. Two barriers calculated as 1.1 eV were measured as 0.16 and 0.30 eV, and one calculated as −0.54 eV as 0.15 eV. HSE06, which hadn't been chosen beforehand, did better on the same five, with 0.37 eV in a value and 0.16 eV in a change. The barrier for electrons did worse than predicting no change, with a mean error of 1.2 eV on six junctions, whose values were derived from valence offsets and gaps, or from tunnelling fits that their authors call underestimates (Kim et al., 2017 and 2019; Cho et al., 2021). Alloys and the gaps are unchecked.", "properties": {"barrier for holes": {"bar": "missed, with too few cases, an error in a change of 0.43 eV, against a bar of 0.35 and 0.73 for predicting no change, and an error in a value of 0.58 eV, against a bar of 0.17", "least_change_taken_as_resolved": "0.75 eV"}}, "failed": {"barrier for electrons": "an error in a change of 0.83 eV, against a bar of 0.13 and 0.27 for predicting no change"}}, "warnings": "An alloy is one small ordered cell, the interfaces are undoped, and the atoms don't vibrate. Whether a layer could be grown, or would relax its strain, separate or take another structure, is untested. Each bulk layer keeps a centre of inversion, so a ferroelectric is calculated unpolarised. The superlattice's free planes can polarise. In five junctions with a titanate, barring their moves in the plane changed the r²SCAN line-up by up to 0.05 eV. Relaxed in the DFT code's r²SCAN, eleven alloys' lattice constants lay from 0.1% below to 0.8% above the interpolated ones, so an alloy's strains can be out by that much. Two B cations in equal amounts are in rock-salt order, whose gap may be far from a random alloy's. The layers share an AO plane at one interface and a BO₂ plane at the other, and the barriers are the mean of the two. Those planes leave no charge even where the cations' valences differ, so any electron gas is left out.", "definitions": "The barrier for electrons is the second layer's conduction edge less the first's, and that for holes is the first's valence edge less the second's. Of the four methods, the last is the result, and the only one that the check against measurements speaks of. The substrate only sets the lattice in the plane. Strain is positive under tension, against a lattice that in an alloy is interpolated linearly between calculated ones.", "barriers_from_the_first_layer_into_the_second_eV": {"r²SCAN": {"electrons": -1.438, "holes": 0.33}, "HSE06": {"electrons": -1.391, "holes": 0.541}, "dielectric-dependent hybrid": {"electrons": -1.338, "holes": 0.52}, "that hybrid with spin–orbit coupling": {"electrons": -0.811, "holes": 0.486}}, "calculated_alignment": "staggered (type II)", "layers": [{"material": "BiAl₀.₂₅Sc₀.₇₅O₃", "is_an_ordered_model_of_an_alloy": true, "strains_along_the_cell_vectors_in_the_plane_percent": [1.75, 1.75], "principal_strains_in_the_plane_percent": [1.75, 1.75], "strain_along_the_growth_percent": -1.36, "mean_bonds_A": {"Al–O": 1.981, "Sc–O": 2.124}, "mean_B_O_B_angles_degrees": {"in the plane": 146.9, "across the plane": 144.9}, "electronic_permittivity_r2scan": 6.13, "share_of_exact_exchange": 0.163, "orbitals_of_the_edges_r2scan": {"valence": {"O 2p": 0.82, "Sc 4s": 0.005, "Sc 3d": 0.013, "Bi 6s": 0.145, "Bi 6p": 0.01}, "conduction": {"O 2s": 0.136, "O 2p": 0.152, "Sc 4s": 0.011, "Sc 3d": 0.126, "Bi 6p": 0.57}}, "gap_eV": {"r²SCAN": 3.02, "HSE06": 3.638, "dielectric-dependent hybrid": 3.73, "that hybrid with spin–orbit coupling": 3.201}, "structure_before_relaxing_A": {"symbols": ["O", "O", "O", "O", "O", "O", "O", "O", "O", "O", "O", "O", "Al", "Sc", "Sc", "Sc", "Bi", "Bi", "Bi", "Bi"], "cell": [[5.708, 0.0, 0.0], [0.0, 5.708, 0.0], [0.0, 0.0, 7.851986]], "positions": [[1.2843, 1.5697, -0.196293], [4.1383, 1.2843, 0.196293], [1.5697, 4.4237, -0.196293], [4.4237, 4.1383, 0.196293], [0.285409, 0.0, 1.962997], [2.568591, 2.854, 1.962997], [1.2843, 1.5697, 4.122286], [4.1383, 1.2843, 3.7297], [1.5697, 4.4237, 4.122286], [4.4237, 4.1383, 3.7297], [-0.285409, 0.0, 5.88899], [3.139409, 2.854, 5.88899], [0.0, 0.0, 0.0], [2.854, 2.854, 0.0], [0.0, 0.0, 3.925993], [2.854, 2.854, 3.925993], [2.854, 0.0, 1.962997], [0.0, 2.854, 1.962997], [2.854, 0.0, 5.88899], [0.0, 2.854, 5.88899]]}, "structure_after_relaxing_A": {"symbols": ["O", "O", "O", "O", "O", "O", "O", "O", "O", "O", "O", "O", "Al", "Sc", "Sc", "Sc", "Bi", "Bi", "Bi", "Bi"], "cell": [[5.708, 0.0, 0.0], [0.0, 5.708, 0.0], [-0.029586, -0.031884, 7.825735]], "positions": [[1.016422, 1.619183, 7.45938], [4.068401, 1.107363, 0.419577], [1.610013, 4.568753, 7.406158], [4.661992, 4.056933, 0.366355], [0.565457, 0.150879, 1.840896], [2.222801, 3.002771, 1.93927], [1.073031, 1.730789, 4.334199], [3.900949, 1.056839, 3.518046], [1.777465, 4.619277, 4.307688], [4.605382, 3.945327, 3.491535], [5.112956, -0.182763, 5.984839], [3.455613, 2.673345, 5.886465], [0.0, 0.0, 0.0], [2.854, 2.854, 0.0], [-0.014793, -0.015942, 3.912867], [2.839207, 2.838058, 3.912867], [2.889479, -0.19997, 1.937174], [-0.031687, 2.616584, 1.889573], [2.788935, 0.168086, 5.888561], [0.002101, 3.059532, 5.936162]]}}, {"material": "K₀.₅Na₀.₅NbO₃", "is_an_ordered_model_of_an_alloy": true, "strains_along_the_cell_vectors_in_the_plane_percent": [2.44, 2.44], "principal_strains_in_the_plane_percent": [2.44, 2.44], "strain_along_the_growth_percent": 0.24, "mean_bonds_A": {"Nb–O": 2.004}, "mean_B_O_B_angles_degrees": {"in the plane": 179.0, "across the plane": 179.8}, "electronic_permittivity_r2scan": 5.68, "share_of_exact_exchange": 0.176, "orbitals_of_the_edges_r2scan": {"valence": {"O 2p": 0.999}, "conduction": {"Nb 4d": 0.999}}, "gap_eV": {"r²SCAN": 1.913, "HSE06": 2.787, "dielectric-dependent hybrid": 2.912, "that hybrid with spin–orbit coupling": 2.875}, "structure_before_relaxing_A": {"symbols": ["O", "O", "O", "O", "O", "O", "O", "O", "O", "O", "O", "O", "Nb", "Nb", "Nb", "Nb", "K", "Na", "K", "Na"], "cell": [[5.708, 0.0, 0.0], [0.0, 5.708, 0.0], [0.0, 0.0, 7.766807]], "positions": [[1.2843, 1.5697, -0.19417], [4.1383, 1.2843, 0.19417], [1.5697, 4.4237, -0.19417], [4.4237, 4.1383, 0.19417], [0.2854, 0.0, 1.941702], [2.5686, 2.854, 1.941702], [1.2843, 1.5697, 4.077574], [4.1383, 1.2843, 3.689233], [1.5697, 4.4237, 4.077574], [4.4237, 4.1383, 3.689233], [-0.2854, 0.0, 5.825105], [3.1394, 2.854, 5.825105], [0.0, 0.0, 0.0], [2.854, 2.854, 0.0], [0.0, 0.0, 3.883403], [2.854, 2.854, 3.883403], [2.854, 0.0, 1.941702], [0.0, 2.854, 1.941702], [2.854, 0.0, 5.825105], [0.0, 2.854, 5.825105]]}, "structure_after_relaxing_A": {"symbols": ["O", "O", "O", "O", "O", "O", "O", "O", "O", "O", "O", "O", "Nb", "Nb", "Nb", "Nb", "K", "Na", "K", "Na"], "cell": [[5.708, 0.0, 0.0], [0.0, 5.708, 0.0], [0.0, 0.0, 7.898925]], "positions": [[1.414346, 1.439655, 7.895996], [4.293281, 1.439281, 0.002421], [1.414719, 4.268719, 7.896504], [4.293654, 4.268345, 0.002929], [0.003514, 0.000169, 1.974731], [2.849129, 2.853726, 1.974731], [1.414346, 1.439655, 3.952391], [4.293281, 1.439281, 3.947041], [1.414719, 4.268719, 3.951884], [4.293654, 4.268345, 3.946534], [5.704486, -0.000169, 5.924194], [2.858871, 2.854274, 5.924194], [-0.0, -0.0, 0.0], [2.854, 2.854, 0.0], [-0.0, -0.0, 3.949462], [2.854, 2.854, 3.949462], [2.85402, 0.000104, 1.974731], [0.001792, 2.855142, 1.974731], [2.85398, -0.000104, 5.924194], [-0.001792, 2.852858, 5.924194]]}}], "superlattice": {"thicknesses_A": {"BiAl₀.₂₅Sc₀.₇₅O₃": 21.5, "K₀.₅Na₀.₅NbO₃": 25.7}, "atoms_held": [1, 3, 6, 8, 11, 14, 17, 20, 23, 26, 29, 31, 34, 36, 39, 42, 45, 48, 51, 53, 56, 59, 63, 66, 70, 73, 76, 79, 82, 85, 89, 92, 95, 98, 102, 105, 108, 111, 115, 118], "structure_before_relaxing_A": {"symbols": ["O", "O", "O", "O", "O", "O", "O", "O", "O", "O", "O", "O", "O", "O", "O", "O", "O", "O", "O", "O", "O", "O", "O", "O", "O", "O", "O", "O", "O", "O", "O", "O", "O", "Al", "Al", "Al", "Sc", "Sc", "Sc", "Sc", "Sc", "Sc", "Sc", "Sc", "Bi", "Bi", "Bi", "Bi", "Bi", "Bi", "Bi", "Bi", "Bi", "Bi", "Bi", "O", "O", "O", "O", "O", "O", "O", "O", "O", "O", "O", "O", "O", "O", "O", "O", "O", "O", "O", "O", "O", "O", "O", "O", "O", "O", "O", "O", "O", "O", "O", "O", "O", "O", "O", "O", "O", "O", "O", "Nb", "Nb", "Nb", "Nb", "Nb", "Nb", "Nb", "Nb", "Nb", "Nb", "Nb", "Nb", "Nb", "K", "K", "K", "Na", "Na", "Na", "K", "K", "K", "K", "Na", "Na", "Na"], "cell": [[5.708, 0.0, 0.0], [0.0, 5.708, 0.0], [-0.081362, -0.087681, 47.192278]], "positions": [[0.964647, 1.563386, 46.825923], [1.016422, 1.619183, 7.45938], [0.986836, 1.587299, 15.285115], [4.038815, 1.075479, 8.245312], [4.009229, 1.043595, 16.071047], [1.558238, 4.512956, 46.772701], [1.610013, 4.568753, 7.406158], [1.580427, 4.536869, 15.231893], [4.632406, 4.025049, 8.19209], [4.60282, 3.993165, 16.017825], [0.565457, 0.150879, 1.840896], [0.535871, 0.118995, 9.666631], [0.506285, 0.087111, 17.492366], [2.222801, 3.002771, 1.93927], [2.193215, 2.970887, 9.765005], [2.163629, 2.939003, 17.59074], [1.073031, 1.730789, 4.334199], [1.043445, 1.698905, 12.159934], [1.013859, 1.667021, 19.985669], [3.900949, 1.056839, 3.518046], [3.871363, 1.024955, 11.343781], [3.841777, 0.993071, 19.169516], [1.777465, 4.619277, 4.307688], [1.747879, 4.587393, 12.133423], [1.718293, 4.555509, 19.959158], [4.605382, 3.945327, 3.491535], [4.575796, 3.913443, 11.31727], [4.54621, 3.881559, 19.143005], [5.112956, 5.525237, 5.984839], [5.08337, 5.493353, 13.810574], [3.455613, 2.673345, 5.886465], [3.426027, 2.641461, 13.7122], [3.396441, 2.609577, 21.537935], [0.0, 0.0, 0.0], [5.678414, 5.676116, 7.825735], [5.648828, 5.644232, 15.65147], [2.824414, 2.822116, 7.825735], [2.794828, 2.790232, 15.65147], [5.693207, 5.692058, 3.912867], [5.663621, 5.660174, 11.738602], [5.634035, 5.62829, 19.564337], [2.839207, 2.838058, 3.912867], [2.809621, 2.806174, 11.738602], [2.780035, 2.77429, 19.564337], [2.889479, 5.50803, 1.937174], [2.859893, 5.476146, 9.762909], [2.830307, 5.444262, 17.588644], [5.676313, 2.616584, 1.889573], [5.646727, 2.5847, 9.715308], [5.617141, 2.552816, 17.541043], [2.788935, 0.168086, 5.888561], [2.759349, 0.136202, 13.714296], [0.002101, 3.059532, 5.936162], [5.680515, 3.027648, 13.761897], [5.650929, 2.995764, 21.587632], [1.332984, 1.351974, 23.492574], [1.332984, 1.351974, 31.391499], [1.332984, 1.351974, 39.290424], [4.21192, 1.3516, 23.497924], [4.21192, 1.3516, 31.396849], [4.21192, 1.3516, 39.295774], [4.293281, 1.439281, 0.002421], [1.333358, 4.181038, 23.493082], [1.333358, 4.181038, 31.392007], [1.333358, 4.181038, 39.290932], [4.212292, 4.180664, 23.498432], [4.212292, 4.180664, 31.397357], [4.212292, 4.180664, 39.296282], [4.293654, 4.268345, 0.002929], [5.630153, 5.620488, 25.470234], [5.630152, 5.620488, 33.369159], [5.630152, 5.620488, 41.268084], [2.767767, 2.766045, 25.470234], [2.767768, 2.766045, 33.369159], [2.767768, 2.766045, 41.268084], [1.332984, 1.351974, 27.447894], [1.332984, 1.351974, 35.346819], [1.332984, 1.351974, 43.245744], [4.211919, 1.3516, 27.442544], [4.21192, 1.3516, 35.341469], [4.21192, 1.3516, 43.240394], [1.333358, 4.181038, 27.447387], [1.333358, 4.181038, 35.346312], [1.333358, 4.181038, 43.245237], [4.212292, 4.180664, 27.442037], [4.212292, 4.180664, 35.340962], [4.212292, 4.180664, 43.239887], [5.623125, 5.62015, 21.520772], [5.623125, 5.62015, 29.419697], [5.623125, 5.62015, 37.318622], [5.623124, 5.62015, 45.217547], [2.77751, 2.766593, 29.419697], [2.77751, 2.766593, 37.318622], [2.77751, 2.766593, 45.217547], [5.626639, 5.620319, 23.495503], [5.626639, 5.620319, 31.394428], [5.626639, 5.620319, 39.293353], [2.772638, 2.766319, 23.495503], [2.772638, 2.766319, 31.394428], [2.772638, 2.766319, 39.293353], [2.854, 2.854, 0.0], [5.626638, 5.620319, 27.444965], [5.626639, 5.620319, 35.34389], [5.626639, 5.620319, 43.242815], [2.772638, 2.766319, 27.444965], [2.772638, 2.766319, 35.34389], [2.772638, 2.766319, 43.242815], [2.772658, 5.620423, 25.470234], [2.772658, 5.620423, 33.369159], [2.772658, 5.620423, 41.268084], [5.62843, 2.767461, 25.470234], [5.62843, 2.767461, 33.369159], [5.628431, 2.767461, 41.268084], [2.772618, 5.620215, 21.520772], [2.772619, 5.620215, 29.419697], [2.772619, 5.620215, 37.318622], [2.772618, 5.620215, 45.217547], [5.624847, 2.765177, 29.419697], [5.624847, 2.765177, 37.318622], [5.624847, 2.765177, 45.217547]]}, "structure_after_relaxing_A": {"symbols": ["O", "O", "O", "O", "O", "O", "O", "O", "O", "O", "O", "O", "O", "O", "O", "O", "O", "O", "O", "O", "O", "O", "O", "O", "O", "O", "O", "O", "O", "O", "O", "O", "O", "Al", "Al", "Al", "Sc", "Sc", "Sc", "Sc", "Sc", "Sc", "Sc", "Sc", "Bi", "Bi", "Bi", "Bi", "Bi", "Bi", "Bi", "Bi", "Bi", "Bi", "Bi", "O", "O", "O", "O", "O", "O", "O", "O", "O", "O", "O", "O", "O", "O", "O", "O", "O", "O", "O", "O", "O", "O", "O", "O", "O", "O", "O", "O", "O", "O", "O", "O", "O", "O", "O", "O", "O", "O", "O", "Nb", "Nb", "Nb", "Nb", "Nb", "Nb", "Nb", "Nb", "Nb", "Nb", "Nb", "Nb", "Nb", "K", "K", "K", "Na", "Na", "Na", "K", "K", "K", "K", "Na", "Na", "Na"], "cell": [[5.708, 0.0, 0.0], [0.0, 5.708, 0.0], [-0.081362, -0.087681, 47.192278]], "positions": [[1.160312, 1.452661, 46.921376], [1.016422, 1.619183, 7.45938], [0.953387, 1.616687, 15.276779], [4.038815, 1.075479, 8.245312], [4.083023, 1.107124, 16.001598], [1.328719, 4.28128, 46.952578], [1.610013, 4.568753, 7.406158], [1.545088, 4.536146, 15.253225], [4.632406, 4.025049, 8.19209], [4.564156, 4.035267, 15.958218], [0.244457, 0.250803, 1.748931], [0.535871, 0.118995, 9.666631], [0.388889, 0.185453, 17.442491], [2.473165, 3.111228, 1.84218], [2.193215, 2.970887, 9.765005], [2.275807, 2.380346, 17.549057], [1.304908, 1.553506, 4.396493], [1.043445, 1.698905, 12.159934], [0.905702, 1.7367, 19.853778], [4.219573, 1.431638, 3.393048], [3.871363, 1.024955, 11.343781], [3.941477, 1.047467, 19.174301], [1.594351, 4.497605, 4.377568], [1.747879, 4.587393, 12.133423], [1.672007, 4.499419, 19.503458], [4.315908, 4.287775, 3.419674], [4.575796, 3.913443, 11.31727], [4.554204, 3.836021, 19.520434], [5.172073, 5.476601, 5.991679], [5.08337, 5.493353, 13.810574], [3.442501, 2.762883, 5.884703], [3.426027, 2.641461, 13.7122], [3.153429, 2.690022, 21.622067], [0.062104, -0.101368, -0.113165], [5.678414, 5.676116, 7.825735], [5.60038, 5.63365, 15.610599], [2.824414, 2.822116, 7.825735], [2.866745, 2.907944, 15.643841], [5.702489, 5.736015, 3.898547], [5.663621, 5.660174, 11.738602], [5.70219, 5.612147, 19.522571], [2.80293, 2.862696, 3.899724], [2.809621, 2.806174, 11.738602], [2.694867, 2.792879, 19.562078], [3.161026, 5.344902, 1.842692], [2.859893, 5.476146, 9.762909], [2.788802, 5.794718, 17.60276], [5.426775, 2.411432, 1.777463], [5.646727, 2.5847, 9.715308], [5.692235, 2.400167, 17.475205], [2.619545, 0.149995, 5.848088], [2.759349, 0.136202, 13.714296], [-0.049421, 3.153502, 5.980395], [5.680515, 3.027648, 13.761897], [5.435348, 3.026932, 21.312144], [1.402706, 1.281009, 23.476322], [1.332984, 1.351974, 31.391499], [1.33271, 1.388372, 39.266667], [4.289933, 1.275521, 23.645813], [4.21192, 1.3516, 31.396849], [4.184054, 1.38385, 39.327777], [4.1356, 1.555396, 0.249275], [1.429476, 4.114317, 23.494483], [1.333358, 4.181038, 31.392007], [1.329757, 4.207399, 39.269335], [4.268929, 4.097027, 23.686564], [4.212292, 4.180664, 31.397357], [4.215036, 4.199497, 39.322047], [4.29528, 4.433978, 0.233076], [5.764825, 5.50104, 25.517268], [5.630152, 5.620488, 33.369159], [5.684037, 5.701243, 41.268267], [2.803997, 2.692792, 25.53155], [2.767768, 2.766045, 33.369159], [2.67164, 2.803264, 41.267793], [1.390443, 1.302764, 27.510313], [1.332984, 1.351974, 35.346819], [1.32472, 1.412662, 43.331033], [4.282097, 1.331217, 27.43591], [4.21192, 1.3516, 35.341469], [4.175595, 1.372887, 43.160659], [1.350619, 4.116499, 27.515077], [1.333358, 4.181038, 35.346312], [1.343038, 4.226884, 43.3302], [4.233044, 4.186004, 27.446468], [4.212292, 4.180664, 35.340962], [4.231159, 4.188657, 43.157341], [5.548397, 5.352473, 21.644863], [5.637031, 5.592965, 29.432286], [5.623125, 5.62015, 37.318622], [5.46368, 5.665693, 45.227128], [2.883868, 2.744293, 29.431299], [2.77751, 2.766593, 37.318622], [3.011951, 2.818236, 45.194832], [5.674453, 5.758443, 23.569933], [5.626639, 5.620319, 31.394428], [5.627907, 5.440855, 39.339915], [2.814411, 2.883757, 23.578256], [2.772638, 2.766319, 31.394428], [2.758803, 2.606042, 39.271795], [2.56438, 2.845492, -0.166645], [5.478532, 5.604975, 27.471419], [5.626639, 5.620319, 35.34389], [5.611131, 5.436605, 43.332591], [2.595993, 2.736967, 27.48725], [2.772638, 2.766319, 35.34389], [2.759782, 2.615178, 43.180516], [2.759911, 5.627774, 25.526711], [2.772658, 5.620423, 33.369159], [2.764261, 5.531523, 41.267798], [5.422345, 2.922413, 25.584795], [5.62843, 2.767461, 33.369159], [5.624044, 2.456436, 41.259238], [2.796788, 5.694591, 21.538359], [2.738773, 5.603767, 29.455998], [2.772619, 5.620215, 37.318622], [2.797045, 5.594755, 45.193019], [5.447594, 2.781887, 29.499013], [5.624847, 2.765177, 37.318622], [5.438494, 2.488584, 45.086088]]}}, "run_times": ["r²SCAN relaxation of a strained layer in the DFT code, 4 runs (20 atoms): 47 to 132 s each on 16 vCPUs (AMD EPYC, Intel Xeon).", "r²SCAN bands and permittivity of a strained layer in the DFT code, 2 runs (20 atoms): 62 to 95 s each on 16 vCPUs (AMD EPYC).", "r²SCAN, HSE06, dielectric-dependent hybrid and spin–orbit levels of a strained layer in the DFT code, 2 runs (20 atoms): 169 to 396 s each on 16 vCPUs (Intel Xeon).", "r²SCAN relaxation of the superlattice (120 atoms): 432 s on 16 vCPUs (Intel Xeon)."]}